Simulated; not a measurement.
{"formula": "BiNiPuO6", "space_group": "P-31c", "property": "magnetic ordering temperature, exchange couplings and magnons", "method": {"name": "r²SCAN+U (U = 2.4 eV on Ni and 1 eV on Pu) fit to collinear orders' energies, with a classical Monte Carlo", "program": "The DFT code and UppASD 6.0.2", "known_error": "On oxides and fluorides with a U it was mostly too low, and came within a quarter of the measured ordering temperature for 7 of 9 in our first test but only 1 of 11 in a second, where it gave 0.1 to 2 times the measured one, and it was far too high for a ferromagnetic iodide."}, "notes": ["The couplings are from the energies of collinear orders, with the relaxed crystal held. 15 runs were made, in cells of up to 36 atoms. The k-meshes have 24 to 48 points.", "The Curie–Weiss temperature is much rougher than an ordering temperature, and can have the wrong sign where couplings compete.", "With a U the couplings and magnons may still be too strong. Classical spins order too low, which can hide that in the temperature.", "The remaining notes are on the crystal's structure and ground state.", "The ground state's two gaps alone don't show whether spin–orbit coupling has inverted the bands.", "In our tests on oxides, the gap in r²SCAN with a U missed measured ones by 0.5 eV on average, and was about as often too wide as too narrow.", "With spin–orbit coupling a gap in r²SCAN+U is usually too narrow, unless the bands are inverted, so it needn't be nearer the real one than the gap without.", "r²SCAN+U can choose the wrong magnetic order, or give one to a crystal that really has none."], "caution": "Some of these results are doubtful; see the notes after them.", "values": {"neel_temperature_K": null}, "structure": {"cell": {"a": 5.271, "c": 10.139}, "sites": [["Bi", "2b", 0, 0, 0], ["Ni", "2c", "1/3", "2/3", 0.25], ["Pu", "2d", "2/3", "1/3", 0.25], ["O", "12i", 0.0082, 0.36, 0.6393]], "relaxed_in": "r²SCAN+U (U = 2.4 eV on Ni and 1 eV on Pu)", "starting_structure": "a calculated one from the Alexandria database"}, "ground_state": {"method": "r²SCAN+U", "program": "dft", "energy_above_hull_meV_per_atom": 114, "magnetic_order": "antiferromagnetic"}, "notes_on_the_results": {"notes": ["The fit is too poor for any of the figures below to be given as a value. Such a misfit comes from couplings of more than two spins, from orbitals that are filled differently in different orders, or from longer couplings than could be fitted.", "They are fitted to E = −Σ J e·e over pairs of unit vectors, so a positive J favours parallel spins. There are 7 couplings, out to 6.1 Å, which take in those of longer bonds. Of the couplings, 6 are too small to tell from none, and taken as none. The fit misses the energies by 0.88 meV per spin, where those energies span 12 meV per spin. The spins are Ni 1.7 and Pu 1.3 μB, as their shares of the net moment when all are parallel. Spin–orbit coupling is left out, and the functional describes the f moments of Pu badly, so what follows may be far from the truth.", "The chief couplings in meV, each with the first atom's number of such neighbours and how their spins lie: Ni–Pu −3.39 (3 at 3.04 Å, opposed).", "All of one atom's couplings add up to: Ni +10.2, Pu +10.2 meV. In such a sum each counts as positive where it favours this order. In the model, parallel spins lie 10 meV per spin above this order, with the structure held.", "In the model this order is stable against every small turn, so no spiral, canting or other order lies lower.", "In a classical Monte Carlo (UppASD) it orders at 15 K, against 39 K in mean field. In one direction its order has next to no stiffness, since its layers or chains are hardly coupled or since couplings cancel, and a lone layer or chain of such spins never quite orders. So the Monte Carlo's figure is only an estimate: the temperature at which the order spreads across the finite sample that was simulated, or across one of its layers. Whether and where the real crystal orders would depend on its anisotropy and on quantum fluctuations, which are left out. The Curie–Weiss temperature is −38 K for these classical spins.", "Magnons, by UppASD's linear spin-wave theory without anisotropy: their band is 15 meV wide, and a softer mode lies below the long waves, so no speed is given for them.", "With the same couplings, quantum spins that all had one S would have mean-field and Curie–Weiss temperatures (S + 1)/S times as large as these classical ones. But the model's moments differ in size, and if the real spins do too, no such factor holds.", "The remaining notes are on the crystal's structure and ground state.", "The ground state's moments on plutonium are the spins alone, without the orbital moments that spin–orbit coupling brings. The real moments on plutonium, and their order, may be quite different, or they may vanish."]}, "run_times": {"this_property": ["r²SCAN+U single point, 6 runs (18 atoms, 48 k-points, spin-polarised): 54 to 91 s each on 4 vCPUs (Intel Xeon), summing to 7.6 min.", "r²SCAN+U single point, 9 runs (36 atoms, 24 k-points, spin-polarised): 32 s to 1.8 min each on 16 vCPUs, summing to 8.5 min.", "UppASD, classical Heisenberg Monte Carlo temperature scan with the model's ground state and spin waves (4 spins and 6 couplings per cell, supercells of some thousands of spins): 37 s on 16 vCPUs (AMD EPYC).", "Together these used 2.9 vCPU-hours."]}}